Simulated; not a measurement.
{"formula": "Ni8Si2As", "space_group": "Immm", "property": "Bader charges", "method": {"name": "r²SCAN, with Bader's analysis of the density", "program": "our DFT code", "known_error": "In our tests on over 100 crystals, our DFT code's and VASP's mean charges of an element differed by 0.01 e in the median, and by about 0.3 e at most, in perchlorates, where our DFT code's match a calculation with all the electrons."}, "notes": ["Sites are numbered by element in the order of the structure's list, and are given only where an element's atoms differ by 0.05 e or more.", "A Bader charge is not an oxidation state: in a salt it's usually smaller, and in an alloy it also counts how the atoms share the space.", "Our own script averages the atoms' charges, and gives any maximum of the density on a bond between two like atoms of a non-metal or metalloid to those atoms.", "Electrons between the atoms, as in an electride, count as an atom's unless the density has a maximum there."], "values": {"mean_charges_e": {"Ni": -0.1, "Si": 0.5, "As": -0.21}, "charges_of_unlike_sites_e": {"Ni1": -0.08, "Ni2": 0.01, "Ni3": -0.17}, "mean_basin_volumes_Å3": {"Ni": 10.9, "Si": 10.5, "As": 13.9}}, "structure": {"cell": {"a": 3.629, "b": 6.301, "c": 10.661}, "sites": [["Ni", "4g", 0, 0.3054, 0], ["Ni", "4i", 0, 0, 0.1502], ["Ni", "8l", 0, 0.2249, 0.337], ["Si", "4j", 0.5, 0, 0.3153], ["As", "2b", 0, 0.5, 0.5]], "relaxed_in": "r²SCAN", "starting_structure": "a calculated one from the Alexandria database"}, "ground_state": {"method": "r²SCAN", "program": "our DFT code", "energy_above_hull_meV_per_atom": 56, "magnetic_order": "none"}, "notes_on_the_results": {"notes": ["The remaining notes are on the crystal's structure and ground state.", "Another structure of this formula, one from Alexandria in space group C2/m, lies 7 meV per atom below the crystal."]}, "run_times": {"this_property": ["Our DFT code, r²SCAN single point with Bader charges (11 atoms, 768 k-points): 51 s on 4 vCPUs (AMD EPYC)."]}}